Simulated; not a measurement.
{"formula": "SrSiAs2", "space_group": "I-42d", "property": "spin–orbit splittings at the band edges", "method": {"name": "r²SCAN with spin–orbit coupling", "program": "dft", "known_error": "In our tests on 11 semiconductors with no atom heavier than tellurium, r²SCAN's split-off energies were typically 5% under the measured ones (in Carrier and Wei, arXiv:cond-mat/0403409), while its gaps are usually too narrow, and its spin splittings have had only one test against measurement (Sakano et al., arXiv:1205.3005)."}, "notes": ["The bands, and so the gap, were made self-consistent with spin–orbit coupling, with no atom moved.", "Coordinates of k are in the reciprocal axes of the conventional cell."], "caution": "The crystal's structure or ground state is in some doubt; see the notes after the results.", "structure": {"cell": {"a": 7.091, "c": 7.968}, "sites": [["Sr", "4a", 0, 0, 0], ["Si", "4b", 0, 0, 0.5], ["As", "8d", 0.3356, 0.25, 0.125]], "relaxed_in": "r²SCAN+rVV10", "starting_structure": "a calculated one from the Alexandria database"}, "values": {"r²SCAN_gap_without_the_coupling_eV": 1.11, "r²SCAN_gap_with_the_coupling_eV": 1.1, "valence_top_at": "near k = (0.01, 0.01, 0)", "conduction_bottom_at": "near k = (0.65, 0, 0)", "valence_spin_splitting_meV": 5, "valence_spin_splitting_coefficient_α_eV_Å": 0.18, "conduction_spin_splitting_meV": 14}, "ground_state": {"method": "r²SCAN+rVV10", "program": "dft", "energy_above_hull_meV_per_atom": 26, "magnetic_order": "none"}, "notes_on_the_results": {"notes": ["Without the coupling, neither edge is a threefold level that lies clear of the other bands, so no split-off energy is given.", "Spins at the valence edge: the band's two branches lie 4.8 meV apart. The edge lies 0.013 Å⁻¹ from Γ, where time reversal makes them meet, and 1.0 meV higher than the band there. Near Γ they part by 2αk, with a linear coefficient α of 0.18 eV Å across [0 0 1] and next to nothing along it. The spins turn the opposite way to k as k goes round the point, in Dresselhaus's pattern. Their component along any one axis makes up at most 50% of their squared length, with each direction of k weighted by its splitting squared. Rashba's pattern makes up 0% of the spins' squared length, with the same weights.", "Spins at the conduction edge: the band's two branches lie 14 meV apart. The edge is a valley away from the k-points at which time reversal makes them meet, so it has no linear coefficient.", "The remaining notes are on the crystal's structure and ground state.", "At its size, the gap in r²SCAN+rVV10 is typically 20 to 40% too narrow, by our tests, and can be under half the real one."]}, "run_times": {"this_property": ["r²SCAN single point, 2 runs (8 atoms): 8 s (75 k-points) and 15 s (192 k-points) on 4 vCPUs (AMD EPYC).", "r²SCAN single point with band energies, 3 runs (8 atoms, 75 k-points): from 11 s (bands at 10 k-points) to 15 s (bands at 15 k-points) on 4 vCPUs (AMD EPYC), summing to 41 s.", "r²SCAN+SOC single point with band energies (8 atoms, 75 k-points, with a search for the band edges over many further k-points): 19 s on 16 vCPUs (AMD EPYC).", "Together these used 9.3 vCPU-minutes."]}}